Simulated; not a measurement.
{"formula": "Mg3Ir3Ga2B", "space_group": "P-62m", "property": "optical response and colour of a metal", "method": {"name": "r²SCAN", "program": "dft", "known_error": "In our tests on 21 metals, its reflectance near 633 nm missed the measured one by 4 percentage points in the median, but by 19 to 28 in copper, TiN and AuAl₂, and in an earlier test by 38 in VN."}, "notes": ["The spectrum is that of independent particles, without local fields or spin–orbit coupling. The free electrons' damping isn't calculated, but taken as 0.1 eV. The transitions between bands are smeared by 0.1 eV, and their lifetimes, which would smooth peaks and dips, are left out.", "A reflectance is a flat surface's at normal incidence, and the colour is that of its mirror reflection in daylight. They and ε are means over polarisations. The film is free-standing and has that mean ε, and the sunlight is AM1.5G. The sphere is far smaller than the wavelength, and a value for a range is a mean over photon energy. The dip is the lowest clear local minimum from 390 to 750 nm, and its place is only rough.", "The lowest plasmon is taken as the first energy at which ε₁ rises through zero with an ε₂ under 2, or under 5 if that zero is sharp. The strongest peak of energy loss can lie far higher. Over 8 eV ε₁ often grazes zero, so the plasmon can be many eV wide, and another zero could have counted. Its energy hasn't been tested against measurement."], "structure": {"cell": {"a": 6.824, "c": 3.12}, "sites": [["Mg", "3f", 0.3767, 0, 0], ["Ir", "3g", 0.7578, 0, 0.5], ["Ga", "2d", "1/3", "2/3", 0.5], ["B", "1a", 0, 0, 0]], "relaxed_in": "r²SCAN", "starting_structure": "a calculated one from the Alexandria database"}, "values": {"unscreened_plasma_energy_of_free_electrons_eV": 3.13, "least_unscreened_plasma_energy_over_polarisations_eV": 2.18, "polarisation_of_plasmon_and_onset": "along c", "lowest_plasmon_eV": 19.58, "interband_onset_eV": null, "reflectance_percent": {"450 nm": 49, "550 nm": 48, "633 nm": 44, "650 nm": 44}, "permittivity_at_633_nm": {"ε1": 8.2, "ε2": 15}, "dip_in_reflectance": {"wavelength_nm": 650, "reflectance_percent": 43}, "interband_ε2": {"0.5 eV": 55, "0.75 eV": 53, "1 eV": 28, "1.25 eV": 22, "1.5 eV": 19, "2 eV": 15, "3 eV": 15, "5 eV": 8.9}, "colour_CIELAB": {"L*": 74, "a*": -3, "b*": -2, "C*": 4}, "sunlight_absorbed_by_an_opaque_piece_percent": 47, "daylight_through_a_10_nm_film_percent": 24, "width_of_hyperbolic_range_eV": 0.0, "absorption_of_a_small_sphere_in_water_um2_per_um3": {"400 to 700 nm": 12, "700 to 1350 nm": 6.3}, "mean_interband_ε2_from_800_to_2500_nm": 35}, "ground_state": {"method": "r²SCAN", "program": "dft", "energy_above_hull_meV_per_atom": 97, "magnetic_order": "none"}, "notes_on_the_results": {"notes": ["The free electrons' plasma energy is 3.13 eV (2.2 across c and 4.4 along c). The plasmon is given for light polarised along c, where the crystal conducts best. That polarisation's ε₁ first rises through zero at 1.56 eV, but with an ε₂ of 12 that is too damped to count as a plasmon. The lowest zero that is sharp, or has little loss, is the plasmon at 19.58 eV.", "Up to 8 eV, the mean ε₂ of the transitions between bands has local peaks of 61 at 0.6 eV and 20 at 2.4 eV. For light polarised along c, the ε₂ of the transitions between bands is already over 1 at 0.3 eV, the lowest energy that is looked at, so no onset is given. A clear window, in which it stays under 1 just above the plasmon, is looked for only where the plasmon lies under 5 eV.", "At 633 nm, depending on the polarisation, it reflects 45% across c and 40% along c, a contrast of 6 points by the unrounded values.", "The absorption of a small sphere of it in water has no strong, clear peak between 0.5 and 5 eV, but rises to 60 μm² per μm³ by 5 eV. The sphere's plasmon needs ε₁ near −3.5 and a small ε₂.", "From 0.3 eV, the lowest energy that is looked at, to 1.56 eV, ε₁ is negative for one polarisation and positive for another, and that is the widest of several such stretches. But to count as hyperbolic it has to be larger in size than ε₂ in both, and no such range is 0.05 eV wide. Within that stretch it comes nearest at 0.44 eV, where ε is 28 + 56i across c and −34 + 66i along c."]}, "run_times": {"this_property": ["r²SCAN single point with independent-particle optics (9 atoms, 686 k-points, 112 bands, k·p interpolation between the k-points): 89 s on 4 vCPUs (Intel Xeon)."]}}